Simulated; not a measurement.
{"formula": "CaNb2O6", "space_group": "Pbcn", "property": "surface energy and band edges", "of": {"face": "(1 1 0)", "termination": "O, with O at 0.58 Å and Nb at 0.75 Å beneath it as cut"}, "method": {"name": "r²SCAN on a slab, with HSE06 for the band edges that are marked so", "program": "dft", "known_error": "In our tests on ten faces, ionisation energies were on average 0.4 eV off in HSE06 and 0.8 in r²SCAN, and up to 1.1 and 1.7 too low (MgO), and seven faces' affinities 0.3 and 0.4 eV off on average, and up to 0.9 and 1.2; the surface energy is untested."}, "notes": ["The band edges are the crystal's own, and leave out the face's states in the gap.", "The cut parts a slightly buckled plane of atoms, and a face that ends in the whole plane can have very different values.", "The cut breaks 9.5 Ca–O (2.42 Å) and 4.8 Nb–O (1.94 Å) bonds per nm², for the two new faces together.", "The slab is bare and stoichiometric. A learned potential (PET-OMat) chose its cut and starting positions, from which r²SCAN relaxed it, with its middle held. A reconstruction may have been missed.", "The remaining notes are on the crystal's structure and ground state.", "In a wide-gap oxide of Ti, V, Nb, Ta, Mo or W, the gap in r²SCAN is typically 0 to 15% below the measured edge of absorption, by our tests."], "caution": "Some of these results are doubtful; see the notes after them.", "structure": {"cell": {"a": 15.001, "b": 5.784, "c": 5.218}, "sites": [["Ca", "4c", 0, 0.2221, 0.25], ["Nb", "8d", 0.1651, 0.3138, 0.7009], ["O", "8d", 0.0884, 0.0986, 0.5954], ["O", "8d", 0.0997, 0.4304, 0.9916], ["O", "8d", 0.243, 0.3599, 0.3766]], "relaxed_in": "r²SCAN", "starting_structure": "a measured one from the Crystallography Open Database", "slab": {"atoms": 108, "thickness_A": 16.2, "surface_cell": {"a": 5.22, "b": 16.08, "gamma": 90.0}}}, "values": {"surface_energy_J_per_m2": 1.03, "ionisation_energy_eV": 7.79, "electron_affinity_eV": 3.56, "ionisation_energy_hse06_eV": 8.55, "electron_affinity_hse06_eV": 3.21, "gap_at_face_eV": 3.82, "filled_surface_states_above_valence_top_eV": 0.4, "tensile_surface_stress_averaged_over_directions_N_per_m": -0.3, "outer_atoms_move_out_from_slab_middle_A": {"O": 0.08}}, "ground_state": {"method": "r²SCAN", "program": "dft", "energy_above_hull_meV_per_atom": 0, "magnetic_order": "none"}, "notes_on_the_results": {"notes": ["The surface stress isn't converged with thickness: a thinner slab gives -0.5 N/m."]}, "run_times": {"this_property": ["The learned potential PET-OMat, first guess at the structure, which DFT may not use (36 atoms): 11 s on 4 vCPUs (Intel Xeon).", "The learned potential PET-OMat, screening and relaxations of candidate slabs, 4 runs: from 1.9 min (at most 128 atoms, 1 face) to 12 min (at most 128 atoms, 12 faces) on 16 vCPUs, summing to 21 min.", "r²SCAN relaxation in a fixed cell, 8 runs (cell with vacuum): from 86 s (36 atoms, 12 k-points, 7 steps) to 9.4 min (108 atoms, 8 k-points, 6 steps) on 16 vCPUs (AMD EPYC), summing to 34 min.", "r²SCAN single point, 10 runs (cell with vacuum): from 14 s (36 atoms, 9 k-points) to 2.0 min (108 atoms, 8 k-points) on 16 vCPUs, summing to 10 min.", "r²SCAN single point, 5 runs (36 atoms): from 36 s (32 k-points) to 73 s (16 k-points, cell with vacuum) on 4 vCPUs (AMD EPYC), summing to 3.9 min.", "r²SCAN single point with band energies, 4 runs (cell with vacuum): from 2.1 min (72 atoms, 16 k-points, bands at 38 k-points) to 6.4 min (108 atoms, 8 k-points, bands at 22 k-points) on 16 vCPUs (AMD EPYC), summing to 18 min.", "r²SCAN single point with band energies, 2 runs (36 atoms, bands at 1 k-point): 9 s (12 k-points) and 34 s (18 k-points) on 4 vCPUs (AMD EPYC).", "HSE06 single point with band energies (36 atoms, 12 k-points, bands at 1 k-point): 2.6 min on 16 vCPUs (AMD EPYC).", "HSE06 single point, 4 runs (cell with vacuum): from 3.9 min (36 atoms, 9 k-points) to 19 min (72 atoms, 3 k-points) on 16 vCPUs (AMD EPYC), summing to 35 min.", "Together these used 32 vCPU-hours.", "These runs were for 4 cuts of its faces together."]}}